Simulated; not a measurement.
{"formula": "BaMgAsF", "space_group": "P4/nmm", "property": "point defect", "of": {"defect": "K on Ba's site"}, "method": {"name": "HSE06 supercell at one k-point, with the atoms held where r²SCAN left them after a search in PBEsol, and corrected for its size", "program": "VASP 6.6.1, with our DFT code for the band gap and the permittivities, and pydefect 0.10.1 for the correction"}, "notes": ["Charges from +1 to −1 were calculated, in a supercell of 48 atoms whose images lie 9.8 Å apart. There, at one mean-value k-point, away from Γ, VASP relaxed seven defect structures with PBEsol, and then, with r²SCAN, the best at each charge that the defect held. A relaxation stops, often at its first step in the second functional, once it is predicted to gain under 4 meV more in the first or 8 meV in the second, and that gain is counted. One that runs out of steps may have up to 50 meV left. The size correction (after Kumagai and Oba) uses a static permittivity of 13.1 to 13.7 by axis.", "Only the nearest neighbours are listed, so longer bonds may be left out.", "A shallow level's depth isn't the hybrid's own, since the model takes its mass and permittivity from the study in r²SCAN.", "The remaining notes are on the crystal's structure and ground state.", "The gap in r²SCAN is typically 20 to 30% too narrow, by our tests."], "caution": "Some of these results are doubtful; see the notes after them.", "values": {"host_band_gap_eV": 2.2, "stable_charges": [0, -1], "transition_levels": [{"charges": "0/-1", "above_valence_band_eV": 0.09, "below_conduction_band_eV": 2.11, "kind": "shallow acceptor"}]}, "structure": {"origin_choice": 2, "cell": {"a": 4.397, "c": 9.608}, "sites": [["Ba", "2c", 0.25, 0.25, 0.346], ["Mg", "2a", 0.75, 0.25, 0], ["As", "2c", 0.25, 0.25, 0.8401], ["F", "2b", 0.75, 0.25, 0.5]], "relaxed_in": "r²SCAN", "starting_structure": "a calculated one, made by putting other elements into a structure from the Materials Project or the Crystallography Open Database and relaxing it with the learned potential PET-OMat"}, "ground_state": {"method": "r²SCAN", "program": "our DFT code", "energy_above_hull_meV_per_atom": 0, "magnetic_order": "none"}, "notes_on_the_results": {"notes": ["VASP then ran HSE06 on two of the defect's structures and on the perfect cell, with the atoms held. Those are the states that were stable in r²SCAN or might become so, and the hybrid hasn't tested any other charge. The valence-band top is the perfect cell's highest level, moved by r²SCAN's step from its k-point to the true top, and the gap of 2.2 eV is HSE06's by our DFT code.", "As the Fermi level rises through the gap, the defect's charge goes from 0 to −1. (0/−1) is shallow: no deeper state of its hole was found, and a hydrogen-like model with a calculated band mass of 1.1 free-electron masses binds it by roughly 0.086 eV. No positive state was found to be stable in the gap.", "Counting from the valence-band top, the study from r²SCAN's energies, in the same gap, has (0/−1) shallow, about 0.086 eV from the valence-band top by a hydrogen-like model.", "At a charge of −1, it has 4 F at 2.72 Å and 4 As at 3.68 Å, where Ba had 4 F at 2.65 Å and 4 As at 3.59 Å.", "In HSE06 some of the charge is in a band at a charge of 0, so that state is left out.", "These further numbers aren't settled. A state at a charge of 0 isn't counted, since some of the charge is in a band. If it is counted, then by HSE06's own states, at 0 and −1, (0/−1) lies 0.16 eV above the valence-band top. The energy of so spread a hole depends on the cell. At its one k-point, the perfect crystal's highest filled level lies 0.11 eV below the valence-band top, and the hole gains up to 0.12 eV by exchange with itself."], "on_the_method": {"known_error": "Only two deep acceptors' levels were checked, which were 0.06 and 0.13 eV deeper than measured."}}, "run_times": {"this_property": ["Our DFT code, r²SCAN single point (8 atoms, 64 k-points): 8 s on 4 vCPUs (AMD EPYC).", "Our DFT code, HSE06 single point (8 atoms, 64 k-points): 23 s on 16 vCPUs (AMD EPYC).", "Our DFT code, r²SCAN single point with band energies (8 atoms, 147 k-points, bands at 4 k-points): 8 s on 4 vCPUs (AMD EPYC).", "Our DFT code, r²SCAN DFPT Γ-point phonons, permittivity and Born charges with their ground state (8 atoms, 72 k-points, further k-points of its own for the field's response): 32 s on 16 vCPUs (AMD EPYC).", "pydefect, finite-size charge corrections, 8 runs: 2 to 3 s each on 4 vCPUs (AMD EPYC), summing to 23 s.", "Its runs, timed or not, include those on the perfect crystal, and the semilocal search for the defect's structures."]}}